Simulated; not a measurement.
{"title": "Later ligand exchange, on hydroxylated α-Al₂O₃(0001), with 15.3 bridging OH per nm²: first AlBr₃ monomer binds at O–H and loses Br as HBr; and in this step the grafted group loses Br as HBr to another O–H", "sort": "later ligand exchange", "process": "Steps of this sort occur in a precursor's half-cycle of atomic layer deposition. These molecules and this surface are one of many combinations that were calculated for comparison, and need not be a working process.", "equation": "O–H* + O–AlBr₂* → (O)₂AlBr* + HBr", "notation": "A star marks what is bound to the surface. The atoms before a grafted atom count the surface's hydrogens that its ligands have taken, and it may be bonded to more.", "surface": "hydroxylated α-Al₂O₃(0001), with 15.3 bridging OH per nm², carrying the product of O–H* + AlBr₃ → O–AlBr₂* + HBr. Its Al atom is bonded to one O and two OH of the face's own", "molecules": ["AlBr₃, aluminium tribromide", "HBr, hydrogen bromide"], "series": [{"series": "on several surfaces: first AlBr₃ monomer binds at X–H and loses Br as HBr; and in this step the grafted group loses Br as HBr to another X–H", "what_changes": "the surface", "here": "hydroxylated α-Al₂O₃(0001), with 15.3 bridging OH per nm²"}, {"series": "on hydroxylated α-Al₂O₃(0001), with 15.3 bridging OH per nm²: first AlL₃ binds at O–H and loses L as HL; and in this step the grafted group loses L as HL to another O–H", "what_changes": "the ligand L", "here": "Br"}, {"series": "on hydroxylated α-Al₂O₃(0001), with 15.3 bridging OH per nm²: AlBr₃ monomer loses one Br after another, the first as it arrives from the gas", "what_changes": "the number of ligands already lost", "here": 1}], "method": {"slab": "The slab was cut from the bulk crystal, with 4 Al–O₃–Al layers, of which the lowest is held. Each outer Al was replaced by three H. Its back is bare and relaxed. The cell has r²SCAN+rVV10's own lattice constants. For this record DFT relaxed all but the 35 held atoms of the slab's 156 (Al₅₀H₂₀O₈₄Br₂), in a periodic cell of 12.58 by 12.58 Å at 120° (1.37 nm²) that is 22.5 Å high.", "dft": "Plane-wave PAW DFT in our DFT code, with a cutoff of 540 eV (around which the plane waves fade out), the Γ point alone, Gaussian smearing of 0.01 eV and a dipole correction. Each gas is one molecule in a box, at the same cutoff. Structures were converged on r²SCAN+rVV10's own forces, to 0.03 eV/Å unless a doubt says otherwise, by our optimiser, in which a learned potential only chooses the next point. Each energy is then a single point with a search for lower electronic states, magnetic ones included. The values in HSE06-D3(BJ), rev-vdW-DF2, RPBE and ωB97M-V are such single points on r²SCAN+rVV10's structures, and not those methods' own minima or saddles. RPBE has no dispersion term, so can put a state that dispersion binds, as it does a large adsorbed molecule, far too high.", "search": "Paths were searched with the potential PET-MAD (PET-MAD-S 1.6, learned from r²SCAN without spin), with D3(BJ) added. From 18 choices of reacting atoms it relaxed 210 poses with the bonds half made, tried to climb from 35 of them to saddles, and drove the bonds from 20 other starts, and found 6 paths, repeats included. The choices were of these sorts: at an OH bonded to three Al, with that group's own hydrogen; at an OH bonded to two Al, with that group's own hydrogen; at an OH bonded to three Al, with the proton of a neighbour, an OH bonded to two Al; at an OH bonded to two Al, with the proton of a neighbour, an OH bonded to two Al; at an OH bonded to three Al, with the proton of a neighbour, an OH bonded to three Al. A second learned potential made 139 further searches for saddles. 4 of the lowest paths were then tried in DFT. The record gives one that runs downhill from the gas if there is one, and otherwise the lowest, preferring those without side reactions. Each saddle has a negative curvature in DFT, and was followed down on both sides. A lower path, or another reaction altogether, may exist.", "zero_point_terms": "They are harmonic, from the vibrations of 10 atoms at and around the reacting bonds, with all the others held. Each is for r²SCAN+rVV10's own states, and needn't suit a method whose value is between others.", "warnings": "The optimiser's points go through the program's interface for dynamics, which can warn of a trajectory's energy whenever the search jumps to an unrelated structure. A real change of electronic state at a given structure shows against its single point, and is then listed as a doubt."}, "known_errors": ["This sort of step missed our check against measurements. Against 4 measured apparent activation energies, of silanes with silica's OH and of water with Al–CH₃, with zero-point terms added, r²SCAN+rVV10 was off by 0.27 eV on average (31% of their mean size), and too low in 2. On the same structures the error was 0.26 eV (30%) in HSE06-D3(BJ), 0.28 eV (33%) in rev-vdW-DF2, 0.48 eV (56%) in RPBE. Of 5 differences over 0.3 eV between those cases, r²SCAN+rVV10 had the right sign in 3, and was off by 0.45 eV (55%) on average. One reference was measured in supercritical CO₂, and one is our slope through two measured rates. No barrier of a metal precursor, or on a nitride, was checked. As a rough test of energies, one molecule's ligand exchanges in r²SCAN+rVV10 released this share of a whole cycle's measured heat, which includes the film's condensation: 72% for Al₂O₃.", "In 97 random steps of this kind, searched with one potential, a second search with twice the tries found a path more than 0.1 eV lower, or one with no barrier, in 16, where barriers averaged 0.9 eV. Three slower ones hadn't ended, and neither search can find a mechanism that wasn't among its routes.", "On our structures, mostly of non-metals, VASP's single points repeated 133 of r²SCAN+rVV10's barriers to 0.008 eV on average (1% of their mean size), and 159 reaction energies to 0.012 eV (1%). A finer k-mesh moved such values by under 0.01 eV on average (under 1%), and by 0.17 eV at most.", "Energies are electronic ones, extrapolated to no smearing, with no zero-point, thermal or entropy terms and no spin–orbit coupling. They hold for this slab and coverage, and the slab's size wasn't varied for this case."], "reacting_bonds": {"site_and_mechanism": "at an OH bonded to three Al, with that group's own hydrogen", "bonds_to_form": ["H144–Br155"], "bonds_to_break": ["O124–H144"], "bonds_free_to_break_or_stay": ["Al154–Br155"]}, "outcome": "Two saddles were found on the path. The path's largest rise is from the surface before the step to the products apart.", "values": [{"quantity": "barrier", "definition": "The energy of saddle 2 less that of the surface before the step. It's the path's largest rise from a minimum to a later saddle.", "eV": {"r²SCAN+rVV10": 0.42, "HSE06-D3(BJ)": 0.47, "rev-vdW-DF2": 0.39, "RPBE": 0.43, "ωB97M-V": 0.47}, "agreement": "The slab's 4 methods with dispersion span 0.08 eV, or 19% of r²SCAN+rVV10's value.", "zero_point_term_to_add_eV": {"r²SCAN+rVV10": -0.12}}, {"quantity": "reverse barrier, out of an earlier well", "definition": "The energy of saddle 1 less that of intermediate 2. It's the largest such rise on the way back from the path's end. In RPBE, another of the path's saddles or minima gives a larger value, which is the one given. Intermediate 2 comes before the step's own change is complete, and from the path's end back to it the largest rise is only 0.05 eV in r²SCAN+rVV10.", "eV": {"r²SCAN+rVV10": 0.18, "HSE06-D3(BJ)": 0.19, "rev-vdW-DF2": 0.16, "RPBE": 0.26, "ωB97M-V": 0.15}, "agreement": "The slab's 4 methods with dispersion span 0.04 eV, or 22% of r²SCAN+rVV10's value.", "zero_point_term_to_add_eV": {"r²SCAN+rVV10": -0.01}}, {"quantity": "largest rise", "definition": "Each method's own largest rise from one state to a later one, between the reactants and the products, among the states that it calculated. In r²SCAN+rVV10 it's from the surface before the step to the products apart.", "eV": {"r²SCAN+rVV10": 0.8, "HSE06-D3(BJ)": 0.87, "rev-vdW-DF2": 0.71, "RPBE": 0.43, "ωB97M-V": 0.77}, "agreement": "The slab's 4 methods with dispersion span 0.16 eV, or 20% of r²SCAN+rVV10's value.", "zero_point_term_to_add_eV": {"r²SCAN+rVV10": -0.16}}, {"quantity": "reaction energy", "definition": "The energy of the products apart less that of the surface before the step. It's negative where the step releases energy. The surface after was relaxed from this path's end, and may not be in its lowest form.", "eV": {"r²SCAN+rVV10": 0.8, "HSE06-D3(BJ)": 0.87, "rev-vdW-DF2": 0.71, "RPBE": 0.25, "ωB97M-V": 0.77}, "agreement": "The slab's 4 methods with dispersion agree on the sign, and span 0.16 eV, or 20% of r²SCAN+rVV10's value. RPBE, without dispersion, has the same sign as r²SCAN+rVV10.", "zero_point_term_to_add_eV": {"r²SCAN+rVV10": -0.16}}, {"quantity": "reaction energy before anything leaves", "definition": "The energy of the path's end less that of the surface before the step.", "eV": {"r²SCAN+rVV10": 0.37, "HSE06-D3(BJ)": 0.39, "rev-vdW-DF2": 0.31, "RPBE": 0.16, "ωB97M-V": 0.41}, "agreement": "The slab's 4 methods with dispersion agree on the sign, and span 0.10 eV, or 27% of r²SCAN+rVV10's value. RPBE, without dispersion, has the same sign as r²SCAN+rVV10.", "zero_point_term_to_add_eV": {"r²SCAN+rVV10": -0.13}}, {"quantity": "desorption energy of what leaves", "definition": "The energy of the products apart less that of the path's end. It includes the surface's relaxation afterwards, and no barrier to it was searched for.", "eV": {"r²SCAN+rVV10": 0.43, "HSE06-D3(BJ)": 0.48, "rev-vdW-DF2": 0.4, "RPBE": 0.09, "ωB97M-V": 0.36}, "agreement": "The slab's 4 methods with dispersion agree on the sign, and span 0.12 eV, or 28% of r²SCAN+rVV10's value. RPBE, without dispersion, has the same sign as r²SCAN+rVV10.", "zero_point_term_to_add_eV": {"r²SCAN+rVV10": -0.03}}], "rate_constants": {"about": "log₁₀ of rates in s⁻¹ over one saddle at one site, by harmonic transition-state theory. Each takes its method's energies, and r²SCAN+rVV10's quantum vibrations of the atoms that the zero-point terms cover, with those under 50 cm⁻¹ raised to that. The spread is that of the methods with dispersion. It isn't the whole error, since tunnelling, other paths, anharmonic motion and the other atoms' entropy are left out. None is given where a barrier is too low for the theory, or from a molecule that the method binds by under 3kT. They haven't been checked against measurements, and aren't rates of growth or etching.", "tables": [{"of": "From the surface before the step over saddle 2. The products lie above this saddle, so the whole step can be far slower.", "rates": [{"celsius": 100, "log10_per_second": {"r²SCAN+rVV10": 8.5, "HSE06-D3(BJ)": 7.9, "rev-vdW-DF2": 8.9, "RPBE": 8.4, "ωB97M-V": 7.8}, "spread_in_decades": 1.1}, {"celsius": 200, "log10_per_second": {"r²SCAN+rVV10": 9.4, "HSE06-D3(BJ)": 8.9, "rev-vdW-DF2": 9.7, "RPBE": 9.3, "ωB97M-V": 8.8}, "spread_in_decades": 0.9}, {"celsius": 300, "log10_per_second": {"r²SCAN+rVV10": 10.0, "HSE06-D3(BJ)": 9.5, "rev-vdW-DF2": 10.2, "RPBE": 9.9, "ωB97M-V": 9.5}, "spread_in_decades": 0.7}, {"celsius": 400, "log10_per_second": {"r²SCAN+rVV10": 10.4, "HSE06-D3(BJ)": 10.0, "rev-vdW-DF2": 10.6, "RPBE": 10.3, "ωB97M-V": 10.0}, "spread_in_decades": 0.6}]}, {"of": "Backwards from intermediate 2 over saddle 1. In RPBE another saddle or minimum gives a larger rise, so there the step is probably slower.", "rates": [{"celsius": 100, "log10_per_second": {"r²SCAN+rVV10": 9.8, "HSE06-D3(BJ)": 9.6, "rev-vdW-DF2": 10.1, "RPBE": null, "ωB97M-V": 10.2}, "spread_in_decades": 0.6}, {"celsius": 200, "log10_per_second": {"r²SCAN+rVV10": 10.3, "HSE06-D3(BJ)": 10.1, "rev-vdW-DF2": 10.5, "RPBE": null, "ωB97M-V": 10.6}, "spread_in_decades": 0.5}, {"celsius": 300, "log10_per_second": {"r²SCAN+rVV10": 10.6, "HSE06-D3(BJ)": 10.5, "rev-vdW-DF2": 10.8, "RPBE": null, "ωB97M-V": 10.8}, "spread_in_decades": 0.3}, {"celsius": 400, "log10_per_second": {"r²SCAN+rVV10": 10.8, "HSE06-D3(BJ)": 10.7, "rev-vdW-DF2": 11.0, "RPBE": null, "ωB97M-V": 11.0}, "spread_in_decades": 0.3}]}]}, "notes": ["Where two minima follow each other on the path, the saddle between them wasn't located. They can differ in conformation or in bonding.", "A separate search over sites and conformers found no product of this equation alone that lies more than 0.05 eV below this path's."], "states": {"about": "All of these are r²SCAN+rVV10's, unless a key names another method. An atom's number is its place in the cell, and a bonded neighbour is any atom within about 1.3 times the sum of the covalent radii, which at a saddle can be a mere contact. Energies count from the surface before the step, with any arriving gas far away. An imaginary wavenumber is from DFT's curvature along a direction that the optimiser's model gave, so its size is a lower limit. Stiff vibrations are the harmonic ones above 1300 cm⁻¹, of the atoms around the reacting bonds alone. A slab's gap and edges are those of the whole thin slab at its k-points, surface states and underside included, so they aren't the material's own. Where a molecule has no bound empty level, its LUMO is a state of its box. The dipole is the whole cell's, and is positive where its positive end is on top.", "in_order": [{"state": "the surface before the step", "is": "a minimum", "energy_eV": 0.0, "lengths_Å": {"H144–Br155": 2.45, "O124–H144": 0.97, "Al154–Br155": 2.46}, "stiff_vibrations_per_cm": [3557, 3623], "bonded_neighbours_Å": {"O124": "H144 0.97, Al110 1.93, Al154 1.95, Al103 2.07", "H144": "O124 0.97", "Al154": "O128 1.73, O116 1.91, O124 1.95, Br155 2.46, Br156 2.48", "Br155": "Al154 2.46"}, "bader_charges_e": {"O124": -1.51, "H144": 0.6, "Al154": 2.52, "Br155": -0.79}, "gap_eV": {"r²SCAN+rVV10": 4.78, "HSE06-D3(BJ)": 5.32}, "band_edges_from_the_vacuum_eV": {"r²SCAN+rVV10": {"highest_filled": -6.42, "lowest_empty": -1.64}, "HSE06-D3(BJ)": {"highest_filled": -6.92, "lowest_empty": -1.6}}, "dipole_e_Å": -0.31}, {"state": "the path's start", "is": "a minimum", "energy_eV": 0.0, "lengths_Å": {"H144–Br155": 2.45, "O124–H144": 0.97, "Al154–Br155": 2.46}}, {"state": "saddle 1", "is": "a saddle", "energy_eV": 0.38, "lengths_Å": {"H144–Br155": 1.93, "O124–H144": 1.05, "Al154–Br155": 3.32}, "angles_deg": {"O124–H144–Br155": 156, "Al154–Br155–H144": 41}, "imaginary_wavenumber_per_cm": 42, "stiff_vibrations_per_cm": [2352, 3622], "bonded_neighbours_Å": {"O124": "H144 1.05, Al154 1.83, Al110 1.92, Al103 2.08", "H144": "O124 1.05", "Al154": "O128 1.71, O124 1.83, O116 1.85, Br156 2.32", "Br155": "none"}, "bader_charges_e": {"O124": -1.58, "H144": 0.57, "Al154": 2.53, "Br155": -0.74}, "gap_eV": {"r²SCAN+rVV10": 4.08, "HSE06-D3(BJ)": 4.61}, "dipole_e_Å": -0.54}, {"state": "intermediate 1", "is": "a minimum", "energy_eV": 0.21, "lengths_Å": {"H144–Br155": 2.02, "O124–H144": 1.04, "Al154–Br155": 3.99}}, {"state": "intermediate 2", "is": "a minimum", "energy_eV": 0.21, "lengths_Å": {"H144–Br155": 2.07, "O124–H144": 1.04, "Al154–Br155": 4.08}, "stiff_vibrations_per_cm": [2461, 3641], "bonded_neighbours_Å": {"O124": "H144 1.04, Al154 1.82, Al110 1.91, Al103 2.18", "H144": "O124 1.04", "Al154": "O128 1.71, O124 1.82, O116 1.82, Br156 2.26", "Br155": "none"}, "bader_charges_e": {"O124": -1.57, "H144": 0.59, "Al154": 2.54, "Br155": -0.74}, "gap_eV": {"r²SCAN+rVV10": 3.86, "HSE06-D3(BJ)": 4.38}, "dipole_e_Å": -0.68}, {"state": "saddle 2", "is": "a saddle", "energy_eV": 0.42, "lengths_Å": {"H144–Br155": 1.5, "O124–H144": 1.71, "Al154–Br155": 3.99}, "angles_deg": {"O124–H144–Br155": 176, "Al154–Br155–H144": 24}, "imaginary_wavenumber_per_cm": 16, "stiff_vibrations_per_cm": [1790, 3659], "bonded_neighbours_Å": {"O124": "Al154 1.75, Al110 1.84, Al103 1.98", "H144": "Br155 1.50", "Al154": "O128 1.72, O124 1.75, O116 1.83, Br156 2.29", "Br155": "H144 1.50"}, "bader_charges_e": {"O124": -1.66, "H144": 0.29, "Al154": 2.54, "Br155": -0.35}, "gap_eV": {"r²SCAN+rVV10": 5.16, "HSE06-D3(BJ)": 5.75}, "dipole_e_Å": -0.17}, {"state": "intermediate 3", "is": "a minimum", "energy_eV": 0.42, "lengths_Å": {"H144–Br155": 1.46, "O124–H144": 1.96, "Al154–Br155": 4.19}}, {"state": "the path's end", "is": "a minimum", "energy_eV": 0.37, "lengths_Å": {"H144–Br155": 1.46, "O124–H144": 3.17, "Al154–Br155": 4.54}, "stiff_vibrations_per_cm": [2159, 3667], "bonded_neighbours_Å": {"O124": "Al154 1.71, Al110 1.80, Al103 1.89", "H144": "Br155 1.46", "Al154": "O124 1.71, O128 1.72, O116 1.83, Br156 2.33", "Br155": "H144 1.46"}, "bader_charges_e": {"O124": -1.71, "H144": 0.22, "Al154": 2.55, "Br155": -0.27}, "gap_eV": {"r²SCAN+rVV10": 5.34, "HSE06-D3(BJ)": 6.1}, "dipole_e_Å": 0.02}, {"state": "the surface after the step", "is": "a minimum", "stiff_vibrations_per_cm": [3676], "bonded_neighbours_Å": {"O124": "Al154 1.72, Al110 1.80, Al103 1.88", "Al154": "O124 1.72, O128 1.73, O116 1.84, Br156 2.30"}, "bader_charges_e": {"O124": -1.72, "Al154": 2.54}, "gap_eV": {"r²SCAN+rVV10": 5.3, "HSE06-D3(BJ)": 5.96}, "band_edges_from_the_vacuum_eV": {"r²SCAN+rVV10": {"highest_filled": -6.47, "lowest_empty": -1.17}, "HSE06-D3(BJ)": {"highest_filled": -7.14, "lowest_empty": -1.17}}, "dipole_e_Å": 0.1}, {"state": "the leaving gas", "is": "a molecule of HBr", "lengths_Å": {"H144–Br155": 1.42}, "stiff_vibrations_per_cm": [2637], "bonded_neighbours_Å": {"H144": "Br155 1.42", "Br155": "H144 1.42"}, "bader_charges_e": {"H144": 0.13, "Br155": -0.13}, "homo_lumo_gap_eV": {"r²SCAN+rVV10": 6.8, "HSE06-D3(BJ)": 7.32}}]}, "structures": {"about": "Positions in Å of the reacting groups and the atoms that hold them, with the vacuum along +z. The slab is periodic in its plane, so two bonded atoms may be printed a cell apart. The minima and saddles are r²SCAN+rVV10's.", "the path's start": "Al103 5.42 8.33 11.36; Al110 2.65 7.79 11.69; O116 5.99 5.23 12.75; O124 4.22 7.29 12.69; O128 3.20 4.67 12.61; H144 4.15 7.88 13.46; Al154 4.31 5.56 13.59; Br155 3.11 6.76 15.37; Br156 5.17 4.04 15.36", "saddle 1": "Al103 5.41 8.33 11.38; Al110 2.65 7.80 11.69; O116 6.05 5.19 12.69; O124 4.19 7.30 12.71; O128 3.19 4.68 12.59; H144 4.04 7.81 13.61; Al154 4.39 5.61 13.39; Br155 3.41 8.04 15.42; Br156 4.84 4.63 15.44", "saddle 2": "Al103 5.37 8.31 11.46; Al110 2.68 7.81 11.74; O116 6.05 5.21 12.70; O124 4.17 7.36 12.71; O128 3.20 4.69 12.56; H144 3.99 8.22 14.18; Al154 4.39 5.71 13.27; Br155 3.91 9.03 15.44; Br156 4.48 5.35 15.53", "the path's end": "Al103 5.36 8.30 11.45; Al110 2.69 7.82 11.74; O116 6.05 5.21 12.73; O124 4.20 7.35 12.60; O128 3.21 4.68 12.59; H144 4.43 7.98 15.70; Al154 4.38 5.77 13.22; Br155 4.49 9.42 15.92; Br156 4.35 5.72 15.55"}, "run_times": ["search for the lowest product with the learned potential PET-MAD and D3(BJ), 2 runs (156 to 158 atoms): 339 to 564 s each on 16 vCPUs (AMD EPYC, Intel Xeon).", "first guesses at the step's saddles with the learned potential PET-MAD and D3(BJ), 2 runs (156 to 158 atoms): 465 to 476 s each on 16 vCPUs (Intel Xeon).", "relaxations with a learned potential, and not DFT, 2 runs (154 to 156 atoms): 10 to 43 s each on one shared H100.", "checks of the proposed structures with the learned potential PET-MAD and D3(BJ), 3 runs (156 to 158 atoms): 36 to 133 s each on 8 vCPUs (AMD EPYC, Intel Xeon).", "r²SCAN+rVV10 relaxation in our DFT code, with the learned potential PET-MAD choosing the steps, 13 runs (154 to 156 atoms): 35 to 177 s each on 16 vCPUs (AMD EPYC, Intel Xeon).", "r²SCAN+rVV10 single point in our DFT code, with a search for lower electronic states, 22 runs (154 to 156 atoms): 43 to 146 s each on 16 vCPUs (AMD EPYC, Intel Xeon).", "r²SCAN+rVV10 relaxation of a molecule in our DFT code, with the learned potential PET-MAD choosing the steps, 2 runs (2 to 4 atoms): 18 to 23 s each on 8 vCPUs (AMD EPYC).", "r²SCAN+rVV10 single point of a molecule in our DFT code, with a search for lower electronic states, 2 runs (2 to 4 atoms): 18 to 36 s each on 8 vCPUs (AMD EPYC).", "relaxations with the learned potential PET-MAD and D3(BJ), 2 runs (154 to 156 atoms): 147 to 166 s each on 16 vCPUs (AMD EPYC).", "search for the step's paths with the learned potential PET-MAD and D3(BJ) (156 atoms): 3,868 s on 16 vCPUs (Intel Xeon).", "searches for saddles and their ends with a learned potential, and not DFT, 3 runs (156 atoms): 17 to 135 s each on one shared H100.", "turning groups about their bonds, with no energies: 3 s on 4 vCPUs (AMD EPYC).", "r²SCAN+rVV10 search for saddles and their ends in our DFT code, with the learned potential PET-MAD choosing the steps (156 atoms): 3,484 s on 16 vCPUs (Intel Xeon).", "rev-vdW-DF2 single point of a molecule in our DFT code, with a search for lower electronic states (2 atoms): 13 s on 8 vCPUs (AMD EPYC).", "RPBE single point of a molecule in our DFT code, with a search for lower electronic states (2 atoms): 7 s on 8 vCPUs (AMD EPYC).", "HSE06-D3(BJ) single point of a molecule in our DFT code, with a search for lower electronic states (2 atoms): 13 s on 8 vCPUs (AMD EPYC).", "ωB97M-V single point of a molecule in our DFT code, with a search for lower electronic states (2 atoms): 35 s on 8 vCPUs (AMD EPYC).", "rev-vdW-DF2 single point in our DFT code, with a search for lower electronic states, 2 runs (156 atoms): 57 to 83 s each on 16 vCPUs (Intel Xeon).", "RPBE single point in our DFT code, with a search for lower electronic states, 2 runs (156 atoms): 35 to 50 s each on 16 vCPUs (Intel Xeon).", "HSE06-D3(BJ) single point in our DFT code, with a search for lower electronic states, 2 runs (156 atoms): 20 to 22 s each on one H100.", "ωB97M-V single point in our DFT code, with a search for lower electronic states, 2 runs (156 atoms): 30 to 33 s each on one H100.", "rev-vdW-DF2 single points on 4 structures in our DFT code, with a search for lower electronic states (156 atoms): 536 s on 16 vCPUs (Intel Xeon).", "RPBE single points on 4 structures in our DFT code, with a search for lower electronic states (156 atoms): 149 s on 16 vCPUs (Intel Xeon).", "HSE06-D3(BJ) single points on 4 structures in our DFT code, with a search for lower electronic states (156 atoms): 75 s on one H100.", "ωB97M-V single points on 4 structures in our DFT code, with a search for lower electronic states (156 atoms): 106 s on one H100.", "r²SCAN+rVV10 force constants by finite differences in our DFT code, 6 runs (154 to 156 atoms): 384 to 863 s each on 16 vCPUs (AMD EPYC, Intel Xeon).", "r²SCAN+rVV10 force constants by finite differences in our DFT code (2 atoms): 23 s on 8 vCPUs (AMD EPYC)."]}